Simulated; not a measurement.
{"material": "La on AlGaSb₂(001)", "family": "semiconductors under one contact", "design": {"semiconductor": "AlGaSb2", "face": "(001)", "contact": "La"}, "name": "La on AlGaSb₂(001)", "semiconductor": "AlGaSb2", "semiconductor_face": "(001)", "contact": "La", "contact_structure": "fcc", "contact_space_group": "Fm-3m", "spin": "none, so any magnetic order is left out", "terminating_element": null, "segregated_element": null, "method": "Periodic cells of alternating semiconductor and contact, each with two interfaces and its own orientation of the contact, which takes the strain. The learned potential PET-MAD chose each cell's endings and arrangement. Our DFT code then relaxed all but the semiconductor's middle in r²SCAN (PAW, 480 eV). A barrier joins r²SCAN's Fermi level to the bulk's HSE06 band edges through the electrostatic potential in that middle, with spin–orbit coupling in the valence edge. It and the interface energy are means of the cell's two interfaces. The interface energy is against the bulk semiconductor and the strained contact, whose strain energy is the learned potential's, at the chemical potentials given, which are in the middle of any range that is left free, and against the pure element for any added atoms. That with no reservoir has each cell at the potentials that favour it least, of those that the two crystals allow with the difference between the two mixed elements held as given. A relaxation has settled once its forces are under 0.12 eV/Å and the next step promises under 0.03 eV, or once they are under 0.35 eV/Å and two steps have gained under 0.03 eV.", "check_against_measurements": {"summary": "The calculated electron barriers were compared with 84 published values, for cleanly laid metals and a few silicides on 16 semiconductors, and their difference between two semiconductors under one contact was 0.42 eV off (root mean square), or 0.38 eV without two partly finished cases. Diamond, SiC, GaN and ZnO were then set aside, as their barriers had been 0.6 to 1.2 eV off in separate checks of changing the contact, and on the other eleven it was 0.30 eV off, against 0.58 eV for predicting none, with barriers that were 0.16 eV too low on average, and nearly 0.4 eV on ZnS, ZnTe and CdTe. The difference between two contacts on one III–V crystal was worse than predicting none, and so was that between two nitrides or other such compounds on Si or Ge. On Ge, counting a later comparison, six of the seven contacts that were calculated under 0.35 eV measure 0.49 to 0.60. The ordered alloys, InAs, GaSb, AlSb, AlP, BP, BAs, BeTe, CdSe, the polar faces of CdS, compound contacts on any of these but Si and Ge, hole barriers, interface energies and the effect of changing the face are unchecked.", "properties": {"electron barrier": {"bar": "missed, with an error in a change of 0.42 eV, against a bar of 0.40 and 1.50 for predicting no change, once two partly finished cases are counted", "least_change_taken_as_resolved": "0.45 eV"}}, "failed": {"a barrier's change between two contacts on one III–V crystal": "an error in a change of 0.22 eV, against a bar of 0.40 and 0.17 for predicting no change", "a barrier's change between two nitrides or other such compounds on Si or Ge": "an error in a change of 0.36 eV, against a bar of 0.40 and 0.26 for predicting no change"}}, "notes": ["every interface is clean and at 0 K; the search lets the outer 3 to 4 Å of each crystal mix, which for a reactive metal can take up most or all of the contact, as that may be only 11 Å thick", "the search is short and can miss the lowest arrangement, and the barriers have no image lowering or band bending", "the k-mesh is shifted to leave out the zone's centre, so states at a band's very edge aren't sampled; a negative barrier means that the Fermi level lies in the band, and its size is rough", "VASP supplied the band edges' small steps from the k-mesh to the true extrema, and the spin–orbit shift", "the two mixed elements' chemical potentials differ as the energies of formation of AlSb and GaSb do, or as nearly as the contact allows", "AlGaSb₂ is an ordered crystal, which stands for the alloy with equal parts", "a parent compound's calculated gap is 0.2 to 0.4 eV too narrow, so this crystal's is probably narrower than the real alloy's"], "caution": "Some of these results are doubtful; see the notes after them.", "electron_barrier_eV": -0.0, "hole_barrier_eV": 0.85, "hse06_band_gap_eV": 0.85, "interface_energy_J_per_m2": -3.13, "interface_energy_with_no_reservoir_J_per_m2": -3.05, "values_are": "means over the cells", "cells_without_a_result": 0, "barrier_standard_error_eV": 0.1, "barrier_standard_error_is": "from the 0.14 eV by which such a contact's cells usually scatter", "chemical_potentials_against_the_elements_eV": {"Al": -0.3, "Ga": -0.23, "Sb": -0.23, "La": 0.0}, "cells": [{"contact_face": "(100)", "contact_strains_percent": [4.3, 4.3], "area_angstrom2": 76.0, "formula": "Al16Ga19La30Sb39", "electron_barrier_eV": 0.0, "hole_barrier_eV": 0.85, "interface_energy_J_per_m2": -3.14, "depth_of_the_deepest_atom_whose_bonding_differs_from_the_bulks_angstrom": 4.6, "k_mesh": [4, 4, 1], "largest_force_eV_per_angstrom": 0.078, "relaxation_settled": true, "thickest_mixed_layer_angstrom": 7.9, "contact_atoms": 30, "contact_atoms_over_3.6_angstrom_from_the_semiconductors": 0, "structure_from_the_learned_potential": {"lattice_angstrom": [[8.716, 0.0, 0.0], [0.0, 8.716, 0.0], [-5.731, -0.488, 41.607]], "species": ["Ga", "Ga", "Sb", "La", "Sb", "La", "La", "La", "La", "La", "Sb", "Al", "Ga", "Sb", "Sb", "La", "Al", "Al", "La", "La", "La", "Al", "Sb", "Sb", "Sb", "Sb", "Ga", "Ga", "Ga", "Ga", "Sb", "Sb", "Sb", "Sb", "Al", "Al", "Al", "Al", "Sb", "Sb", "Sb", "Sb", "Ga", "Ga", "Ga", "Ga", "Sb", "Sb", "Sb", "Sb", "Al", "Al", "Al", "Al", "Sb", "Sb", "Sb", "Sb", "Ga", "Ga", "Ga", "Ga", "Sb", "Sb", "Sb", "Sb", "Al", "Al", "Al", "Al", "Sb", "Sb", "Sb", "Sb", "Ga", "Ga", "Ga", "Ga", "La", "La", "La", "La", "Sb", "Sb", "Sb", "Sb", "La", "La", "La", "La", "La", "La", "Sb", "Sb", "La", "La", "La", "La", "La", "La", "La", "La", "La", "La"], "cartesian_positions_angstrom": [[3.466, 5.916, -17.902], [8.818, 3.256, -17.712], [5.068, 1.931, -17.133], [1.775, 0.498, -17.812], [7.573, 7.417, -17.351], [6.206, 4.762, -15.725], [4.6, 7.711, -15.64], [9.843, 5.529, -15.842], [7.602, 1.231, -14.96], [3.13, 2.48, -14.44], [1.63, -0.249, -14.736], [6.528, 6.989, -13.116], [5.295, 0.678, -13.065], [4.132, 5.303, -13.321], [0.175, 3.877, -13.214], [2.155, 7.422, -11.864], [0.641, 1.449, -11.964], [3.588, 1.546, -11.508], [6.598, -0.048, -10.351], [6.406, 4.259, -11.179], [2.194, 4.171, -10.389], [2.033, 9.453, -9.514], [-0.044, 6.4, -9.495], [4.337, 6.516, -9.469], [4.502, 2.242, -9.046], [-0.189, 2.325, -9.233], [0.013, -0.142, -7.758], [-0.025, 4.488, -7.643], [4.354, -0.149, -7.671], [4.38, 4.551, -7.65], [6.537, 8.716, -6.152], [6.537, 4.358, -6.152], [2.179, 0.0, -6.152], [2.179, 4.358, -6.152], [6.537, 6.537, -4.608], [6.537, 2.179, -4.608], [2.179, 6.537, -4.608], [2.179, 2.179, -4.608], [8.716, 6.537, -3.064], [0.0, 2.179, -3.064], [4.358, 6.537, -3.064], [4.358, 2.179, -3.064], [0.0, 0.0, -1.532], [0.0, 4.358, -1.532], [4.358, 0.0, -1.532], [4.358, 4.358, -1.532], [6.537, 8.716, 0.0], [6.537, 4.358, 0.0], [2.179, 0.0, 0.0], [2.179, 4.358, 0.0], [6.537, 6.537, 1.544], [6.537, 2.179, 1.544], [2.179, 6.537, 1.544], [2.179, 2.179, 1.544], [8.716, 6.537, 3.088], [0.0, 2.179, 3.088], [4.358, 6.537, 3.088], [4.358, 2.179, 3.088], [0.0, 0.0, 4.62], [0.0, 4.358, 4.62], [4.358, 0.0, 4.62], [4.358, 4.358, 4.62], [6.537, 8.716, 6.152], [6.537, 4.358, 6.152], [2.179, 0.0, 6.152], [2.179, 4.358, 6.152], [6.57, 6.537, 7.604], [6.57, 2.178, 7.601], [2.222, 6.537, 7.737], [2.225, 2.178, 7.73], [4.528, 2.168, 9.242], [4.531, 6.531, 9.251], [8.586, 2.174, 9.332], [8.577, 6.529, 9.344], [7.702, 4.344, 10.81], [7.708, 8.723, 10.804], [4.771, 4.341, 11.058], [4.778, 8.715, 11.056], [2.255, 6.528, 11.395], [2.254, 2.168, 11.394], [6.521, 6.547, 12.981], [6.513, 2.154, 13.027], [0.503, 4.335, 13.25], [0.472, 8.718, 13.313], [4.858, 4.384, 14.823], [4.924, 8.686, 14.93], [2.219, 6.555, 15.144], [2.264, 2.099, 15.207], [7.833, 4.435, 16.28], [7.874, 8.616, 16.517], [5.092, 2.236, 17.324], [4.724, 6.513, 17.416], [2.176, 4.311, 17.49], [2.483, 0.252, 18.21], [3.133, 3.118, 20.336], [-0.002, 2.277, 19.143], [5.538, 8.712, 19.879], [0.624, 6.5, 19.188], [6.649, 4.917, 19.979], [0.636, 4.232, 22.658], [5.867, 2.708, 22.548], [1.769, 0.532, 21.981], [7.836, 7.664, 22.243], [3.97, 5.949, 21.843]]}, "structure_relaxed_in_r2scan": {"lattice_angstrom": [[8.716, 0.0, 0.0], [0.0, 8.716, 0.0], [-5.779, -0.569, 41.765]], "species": ["Ga", "Ga", "Sb", "La", "Sb", "La", "La", "La", "La", "La", "Sb", "Al", "Ga", "Sb", "Sb", "La", "Al", "Al", "La", "La", "La", "Al", "Sb", "Sb", "Sb", "Sb", "Ga", "Ga", "Ga", "Ga", "Sb", "Sb", "Sb", "Sb", "Al", "Al", "Al", "Al", "Sb", "Sb", "Sb", "Sb", "Ga", "Ga", "Ga", "Ga", "Sb", "Sb", "Sb", "Sb", "Al", "Al", "Al", "Al", "Sb", "Sb", "Sb", "Sb", "Ga", "Ga", "Ga", "Ga", "Sb", "Sb", "Sb", "Sb", "Al", "Al", "Al", "Al", "Sb", "Sb", "Sb", "Sb", "Ga", "Ga", "Ga", "Ga", "La", "La", "La", "La", "Sb", "Sb", "Sb", "Sb", "La", "La", "La", "La", "La", "La", "Sb", "Sb", "La", "La", "La", "La", "La", "La", "La", "La", "La", "La"], "cartesian_positions_angstrom": [[3.2, 6.285, -18.374], [8.923, 3.322, -17.967], [5.129, 1.957, -17.23], [1.836, 0.486, -17.882], [7.572, 7.339, -17.457], [6.541, 4.617, -15.549], [4.638, 7.665, -15.911], [10.022, 5.536, -16.004], [7.588, 1.015, -15.086], [3.186, 2.465, -14.631], [1.697, -0.281, -14.792], [6.322, 6.959, -13.241], [5.307, 0.602, -13.181], [4.109, 5.261, -13.518], [0.144, 3.718, -13.397], [2.557, 7.546, -11.925], [0.691, 1.339, -12.133], [3.785, 1.756, -11.685], [6.623, -0.087, -10.466], [6.413, 4.312, -11.28], [2.168, 4.2, -10.77], [2.139, 9.586, -9.732], [0.124, 6.469, -9.53], [4.434, 6.436, -9.432], [4.531, 2.281, -9.152], [-0.115, 2.301, -9.26], [0.04, -0.115, -7.774], [-0.007, 4.509, -7.698], [4.314, -0.14, -7.74], [4.378, 4.505, -7.641], [6.537, 8.716, -6.152], [6.537, 4.358, -6.152], [2.179, 0.0, -6.152], [2.179, 4.358, -6.152], [6.537, 6.537, -4.608], [6.537, 2.179, -4.608], [2.179, 6.537, -4.608], [2.179, 2.179, -4.608], [8.716, 6.537, -3.064], [0.0, 2.179, -3.064], [4.358, 6.537, -3.064], [4.358, 2.179, -3.064], [0.0, 0.0, -1.532], [0.0, 4.358, -1.532], [4.358, 0.0, -1.532], [4.358, 4.358, -1.532], [6.537, 8.716, 0.0], [6.537, 4.358, 0.0], [2.179, 0.0, 0.0], [2.179, 4.358, 0.0], [6.537, 6.537, 1.544], [6.537, 2.179, 1.544], [2.179, 6.537, 1.544], [2.179, 2.179, 1.544], [8.716, 6.537, 3.088], [0.0, 2.179, 3.088], [4.358, 6.537, 3.088], [4.358, 2.179, 3.088], [0.0, 0.0, 4.62], [0.0, 4.358, 4.62], [4.358, 0.0, 4.62], [4.358, 4.358, 4.62], [6.537, 8.716, 6.152], [6.537, 4.358, 6.152], [2.179, 0.0, 6.152], [2.179, 4.358, 6.152], [6.599, 6.538, 7.664], [6.609, 2.178, 7.658], [2.216, 6.538, 7.73], [2.209, 2.18, 7.717], [4.472, 2.185, 9.18], [4.483, 6.542, 9.224], [8.651, 2.178, 9.395], [8.649, 6.538, 9.401], [7.635, 4.353, 10.804], [7.642, 8.722, 10.826], [4.754, 4.323, 11.067], [4.722, 8.756, 11.041], [2.401, 6.543, 11.545], [2.418, 2.182, 11.556], [6.501, 6.541, 13.136], [6.432, 2.134, 13.128], [0.416, 4.313, 13.234], [0.39, 8.756, 13.302], [4.631, 4.347, 14.763], [4.644, 8.673, 14.844], [1.836, 6.548, 15.204], [1.996, 2.11, 15.32], [7.619, 4.627, 16.296], [7.609, 8.434, 16.501], [5.007, 2.201, 17.274], [4.496, 6.465, 17.301], [1.953, 4.331, 17.604], [2.397, 0.242, 18.344], [3.104, 3.085, 20.305], [-0.145, 2.239, 19.168], [5.378, 8.667, 19.959], [0.436, 6.519, 19.309], [6.35, 4.96, 19.963], [0.433, 4.164, 22.766], [6.005, 2.83, 22.539], [1.797, 0.498, 22.039], [7.914, 7.745, 22.02], [3.527, 5.945, 21.715]]}}, {"contact_face": "(111)", "contact_strains_percent": [-1.1, -4.8], "area_angstrom2": 57.0, "formula": "Al12Ga13La26Sb27", "electron_barrier_eV": -0.01, "hole_barrier_eV": 0.86, "interface_energy_J_per_m2": -3.12, "k_mesh": [4, 4, 1], "largest_force_eV_per_angstrom": 0.154, "relaxation_settled": true, "thickest_mixed_layer_angstrom": 5.2, "contact_atoms": 26, "contact_atoms_over_3.6_angstrom_from_the_semiconductors": 6, "structure_from_the_learned_potential": {"lattice_angstrom": [[4.358, 4.358, 0.0], [-8.716, 4.358, 0.0], [-3.688, -0.701, 41.671]], "species": ["Sb", "Sb", "Sb", "La", "La", "La", "Ga", "Al", "Al", "Al", "La", "La", "Sb", "Sb", "Sb", "Ga", "Ga", "Ga", "Sb", "Sb", "Sb", "Al", "Al", "Al", "Sb", "Sb", "Sb", "Ga", "Ga", "Ga", "Sb", "Sb", "Sb", "Al", "Al", "Al", "Sb", "Sb", "Sb", "Ga", "Ga", "Ga", "Sb", "Sb", "Sb", "Al", "Al", "Al", "Sb", "Sb", "Sb", "La", "La", "La", "Ga", "Ga", "Ga", "Sb", "La", "La", "La", "Sb", "Sb", "La", "La", "La", "La", "La", "La", "La", "La", "La", "La", "La", "La", "La", "La", "La"], "cartesian_positions_angstrom": [[0.844, 1.392, -15.493], [-3.435, 5.696, -15.267], [0.897, 5.592, -15.017], [-5.66, 3.546, -14.286], [-1.284, 3.528, -13.955], [3.147, 3.467, -13.963], [0.976, 1.269, -12.785], [0.34, 6.262, -11.998], [0.998, 3.592, -11.536], [-1.37, 1.287, -11.534], [-2.142, 4.384, -10.24], [-6.572, 4.325, -10.236], [-4.481, 6.562, -9.425], [0.006, 2.195, -9.299], [-4.294, 2.206, -9.174], [-4.354, 4.483, -7.669], [-0.03, -0.06, -7.699], [0.023, 4.373, -7.649], [-6.537, 4.358, -6.152], [2.179, 4.358, -6.152], [-2.179, 4.358, -6.152], [-2.179, 6.537, -4.608], [-6.537, 6.537, -4.608], [-2.179, 2.179, -4.608], [-4.358, 2.179, -3.064], [-4.358, 6.537, -3.064], [0.0, 2.179, -3.064], [-4.358, 4.358, -1.532], [0.0, 0.0, -1.532], [0.0, 4.358, -1.532], [-6.537, 4.358, 0.0], [2.179, 4.358, 0.0], [-2.179, 4.358, 0.0], [-2.179, 6.537, 1.544], [-6.537, 6.537, 1.544], [-2.179, 2.179, 1.544], [-4.358, 2.179, 3.088], [-4.358, 6.537, 3.088], [0.0, 2.179, 3.088], [-4.358, 4.358, 4.62], [0.0, 0.0, 4.62], [0.0, 4.358, 4.62], [-6.537, 4.358, 6.152], [2.179, 4.358, 6.152], [-2.179, 4.358, 6.152], [-2.283, 6.539, 7.658], [-6.538, 6.538, 7.678], [-2.065, 2.178, 7.656], [0.01, 6.53, 9.176], [-4.373, 6.535, 9.354], [0.01, 2.156, 9.358], [-6.51, 4.346, 10.511], [2.136, 4.349, 10.524], [-2.16, 4.362, 10.505], [-4.326, 2.273, 11.9], [-1.919, 2.167, 12.726], [-2.33, 6.52, 12.749], [2.066, 2.038, 13.201], [-4.196, 4.436, 14.184], [0.039, 4.418, 14.154], [4.24, 4.201, 14.119], [-2.064, 6.732, 15.484], [-2.023, 2.188, 15.483], [-1.378, 4.336, 17.848], [2.124, 4.516, 17.957], [-4.028, 6.519, 18.035], [-4.354, 2.993, 17.951], [-7.342, 5.709, 16.764], [-3.385, 4.716, 21.27], [0.308, 5.256, 21.197], [-6.16, 6.807, 20.447], [-6.822, 3.599, 20.721], [-0.864, 1.805, 20.324], [-4.973, 5.17, 23.946], [-1.206, 6.08, 24.163], [1.099, 2.867, 23.846], [-4.639, 8.704, 23.717], [-2.291, 2.917, 23.907]]}, "structure_relaxed_in_r2scan": {"lattice_angstrom": [[4.358, 4.358, 0.0], [-8.716, 4.358, 0.0], [-3.765, -1.2, 41.864]], "species": ["Sb", "Sb", "Sb", "La", "La", "La", "Ga", "Al", "Al", "Al", "La", "La", "Sb", "Sb", "Sb", "Ga", "Ga", "Ga", "Sb", "Sb", "Sb", "Al", "Al", "Al", "Sb", "Sb", "Sb", "Ga", "Ga", "Ga", "Sb", "Sb", "Sb", "Al", "Al", "Al", "Sb", "Sb", "Sb", "Ga", "Ga", "Ga", "Sb", "Sb", "Sb", "Al", "Al", "Al", "Sb", "Sb", "Sb", "La", "La", "La", "Ga", "Ga", "Ga", "Sb", "La", "La", "La", "Sb", "Sb", "La", "La", "La", "La", "La", "La", "La", "La", "La", "La", "La", "La", "La", "La", "La"], "cartesian_positions_angstrom": [[0.676, 1.698, -15.489], [-3.59, 5.914, -15.434], [0.774, 5.832, -15.03], [-5.8, 3.776, -14.377], [-1.45, 3.796, -13.874], [3.005, 3.694, -14.057], [0.863, 1.472, -12.828], [0.219, 6.494, -12.043], [0.92, 3.747, -11.558], [-1.467, 1.436, -11.559], [-2.16, 4.444, -10.242], [-6.591, 4.268, -10.503], [-4.537, 6.545, -9.375], [0.035, 2.196, -9.372], [-4.311, 2.242, -9.189], [-4.368, 4.49, -7.652], [-0.024, -0.044, -7.726], [0.023, 4.37, -7.684], [-6.537, 4.358, -6.152], [2.179, 4.358, -6.152], [-2.179, 4.358, -6.152], [-2.179, 6.537, -4.608], [-6.537, 6.537, -4.608], [-2.179, 2.179, -4.608], [-4.358, 2.179, -3.064], [-4.358, 6.537, -3.064], [0.0, 2.179, -3.064], [-4.358, 4.358, -1.532], [0.0, 0.0, -1.532], [0.0, 4.358, -1.532], [-6.537, 4.358, 0.0], [2.179, 4.358, 0.0], [-2.179, 4.358, 0.0], [-2.179, 6.537, 1.544], [-6.537, 6.537, 1.544], [-2.179, 2.179, 1.544], [-4.358, 2.179, 3.088], [-4.358, 6.537, 3.088], [0.0, 2.179, 3.088], [-4.358, 4.358, 4.62], [0.0, 0.0, 4.62], [0.0, 4.358, 4.62], [-6.537, 4.358, 6.152], [2.179, 4.358, 6.152], [-2.179, 4.358, 6.152], [-2.264, 6.538, 7.679], [-6.554, 6.538, 7.696], [-2.091, 2.174, 7.678], [0.01, 6.498, 9.218], [-4.373, 6.527, 9.342], [-0.008, 2.144, 9.357], [-6.508, 4.369, 10.673], [2.129, 4.301, 10.678], [-2.169, 4.373, 10.61], [-4.319, 2.337, 11.93], [-1.93, 2.118, 12.783], [-2.295, 6.45, 12.822], [2.037, 1.998, 13.267], [-4.198, 4.422, 14.246], [0.024, 4.4, 14.192], [4.197, 4.135, 14.173], [-2.069, 6.705, 15.537], [-2.053, 2.184, 15.508], [-1.294, 4.212, 17.934], [2.228, 4.598, 18.028], [-4.021, 6.598, 18.059], [-4.442, 3.026, 18.038], [-7.381, 5.693, 17.002], [-3.172, 4.675, 21.104], [0.388, 5.348, 21.105], [-5.927, 7.042, 20.728], [-6.667, 3.759, 20.886], [-0.518, 1.958, 20.712], [-5.084, 5.061, 24.097], [-1.873, 6.136, 24.206], [0.727, 2.864, 23.971], [-4.925, 8.414, 23.848], [-2.819, 2.643, 23.999]]}}], "notes_on_the_results": {"notes": ["in cell 1 the two interfaces together are rich in the semiconductor's anions, as the search could choose among a face's endings and add atoms; a real contact with fewer to draw on could have another barrier", "in cell 1 none of the contact's atoms is clear of the semiconductor's, so the Fermi level is the reacted layer's, which needn't be a metal", "at electron barriers under 0.15 eV the Fermi level is inside r²SCAN's own conduction band, whose electrons may hold the barrier up", "in all of its cells the two crystals have mixed, so the interface isn't abrupt: the barrier there is that of the mixed layer found, and not of the contact's own crystal and face, and the interface energy includes the heat of that reaction, as far as this thin cell and short search let it go", "the search could add or remove atoms at the chemical potentials given, as if from a reservoir, and the interface energy includes what that gained; had the two crystals been their only source, with pure elements left over or the alloy's proportions shifted, the same cells would give −3.05 J/m², or less if those elements reacted in turn", "in cell 1 the thin contact has sheared, changed its structure or lost its order, as most atoms in its middle have left its crystal's sites, and the interface energy includes what that gained", "along (001) this ordered alloy is a stack of pure planes, and the search tried only three of each face's four endings, so which parent compound's layer meets the contact, and a surplus of up to a plane, may come from that limit or from only a slight preference"]}, "run_times": ["structure search with the learned potential PET-MAD, 2 runs (78 to 104 atoms): 254 to 383 s each on 16 vCPUs (Intel Xeon).", "r²SCAN relaxation in our DFT code, 2 runs (78 to 104 atoms): 316 to 426 s each on 16 vCPUs (AMD EPYC).", "r²SCAN single point in our DFT code (104 atoms): 845 s on 16 vCPUs (AMD EPYC).", "r²SCAN single point in our DFT code (78 atoms): 130 s on 16 vCPUs (Intel Xeon)."]}